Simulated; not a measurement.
{"formula": "MgMnGe2O6", "space_group": "C2/c", "property": "infrared spectrum", "method": {"name": "r²SCAN+U (U = 1.7 eV on Mn), from the harmonic vibrations at Γ and the Born charges, with those charges from Berry phases, and with the electronic permittivity in HSE06", "program": "dft", "known_error": "In our tests of r²SCAN on 200 measured infrared and Raman lines of 41 crystals, half of the frequencies were within 1.6% and nine in ten within 7%, soft ones worst, but no intensity was compared with a measurement; none of those tests was on a magnet."}, "notes": ["In our tests HSE06's electronic permittivity was 5% below the measured one in MnO, and 7 to 25% below PBEsol+U's in four oxides.", "By symmetry, the optical modes are 14Ag + 16Bg, seen in Raman spectra alone; and 13Au + 14Bu, seen in infrared spectra alone.", "Only a few kinds of bond are examined in naming a mode's motion, so it may also stretch others.", "The lines are at their harmonic, transverse frequencies. Stability away from Γ wasn't calculated. Intensities are areas, averaged over directions and for a mole of the formula as it's written. A relative one has the largest as 100, and is null where symmetry forbids the line. Brackets give the direction of the field that is absorbed. Only the main shares of the kinetic energy are given.", "The remaining notes are on the crystal's structure and ground state.", "In our tests on oxides of divalent Mn or Ni, the gap in r²SCAN with a U was mostly too narrow, by up to 1.8 eV.", "r²SCAN+U can choose the wrong magnetic order, or give one to a crystal that really has none."], "caution": "Some of these results are doubtful; see the notes after them.", "structure": {"cell": {"a": 9.729, "b": 9.165, "c": 5.192, "beta": 100.08}, "sites": [["Mg", "4e", 0, 0.2272, 0.25], ["Mn", "4e", 0, 0.593, 0.25], ["Ge", "8f", 0.1977, 0.0935, 0.786], ["O", "8f", 0.1147, 0.2358, 0.6115], ["O", "8f", 0.1206, 0.4024, 0.1429], ["O", "8f", 0.1407, 0.0688, 0.0974]], "relaxed_in": "r²SCAN+U (U = 1.7 eV on Mn)", "starting_structure": "a calculated one from the Materials Project"}, "values": {"infrared_active_lines": 27, "strongest_line_cm-1": 739, "its_intensity_km_per_mol": 995, "total_intensity_km_per_mol": 5946, "highest_polar_longitudinal_frequency_cm-1": 894, "lines": [{"frequency_cm-1": 99, "symmetry": "Bg", "relative_intensity": null, "raman_active": true, "kinetic_energy": "Ge 48%, Mn 33%, O 17%"}, {"frequency_cm-1": 118, "symmetry": "Ag", "relative_intensity": null, "raman_active": true, "kinetic_energy": "Ge 78%, O 22%"}, {"frequency_cm-1": 143, "symmetry": "Bg", "relative_intensity": null, "raman_active": true, "kinetic_energy": "Ge 38%, Mn 38%, O 20%"}, {"frequency_cm-1": 145, "symmetry": "Bu (⊥ b)", "relative_intensity": 2, "raman_active": false, "kinetic_energy": "Mn 54%, Ge 25%"}, {"frequency_cm-1": 147, "symmetry": "Ag", "relative_intensity": null, "raman_active": true, "kinetic_energy": "Ge 42%, Mn 32%, O 24%"}, {"frequency_cm-1": 166, "symmetry": "Bu (⊥ b)", "relative_intensity": 2, "raman_active": false, "kinetic_energy": "Mn 48%, Ge 30%"}, {"frequency_cm-1": 167, "symmetry": "Ag", "relative_intensity": null, "raman_active": true, "kinetic_energy": "Ge 45%, O 23%, Mg 18%"}, {"frequency_cm-1": 174, "symmetry": "Au (∥ b)", "relative_intensity": 3, "raman_active": false, "kinetic_energy": "Ge 41%, Mn 39%, O 20%"}, {"frequency_cm-1": 179, "symmetry": "Bg", "relative_intensity": null, "raman_active": true, "kinetic_energy": "Mn 58%, O 21%, Mg 19%"}, {"frequency_cm-1": 193, "symmetry": "Bg", "relative_intensity": null, "raman_active": true, "kinetic_energy": "O 58%, Mg 23%"}, {"frequency_cm-1": 199, "symmetry": "Bg", "relative_intensity": null, "raman_active": true, "kinetic_energy": "Ge 40%, Mg 28%, O 23%"}, {"frequency_cm-1": 201, "symmetry": "Bu (⊥ b)", "relative_intensity": 9, "raman_active": false, "kinetic_energy": "O 73%, Ge 18%"}, {"frequency_cm-1": 238, "symmetry": "Au (∥ b)", "relative_intensity": 16, "raman_active": false, "kinetic_energy": "Ge 38%, Mg 31%, O 20%"}, {"frequency_cm-1": 244, "symmetry": "Ag", "relative_intensity": null, "raman_active": true, "kinetic_energy": "O 53%, Mn 33%"}, {"frequency_cm-1": 248, "symmetry": "Bu (⊥ b)", "relative_intensity": 44, "raman_active": false, "kinetic_energy": "O 51%, Ge 24%"}, {"frequency_cm-1": 255, "symmetry": "Au (∥ b)", "relative_intensity": 0, "raman_active": false, "kinetic_energy": "O 72%, Ge 22%"}, {"frequency_cm-1": 256, "symmetry": "Bg", "relative_intensity": null, "raman_active": true, "kinetic_energy": "Ge 54%, O 24%"}, {"frequency_cm-1": 266, "symmetry": "Bu (⊥ b)", "relative_intensity": 12, "raman_active": false, "kinetic_energy": "Mg 47%, O 37%"}, {"frequency_cm-1": 271, "symmetry": "Ag", "relative_intensity": null, "raman_active": true, "kinetic_energy": "Mg 55%, O 31%"}, {"frequency_cm-1": 272, "symmetry": "Au (∥ b)", "relative_intensity": 0, "raman_active": false, "kinetic_energy": "O 53%, Ge 42%"}, {"frequency_cm-1": 284, "symmetry": "Bg", "relative_intensity": null, "raman_active": true, "kinetic_energy": "O 65%, Mn 23%"}, {"frequency_cm-1": 290, "symmetry": "Ag", "relative_intensity": null, "raman_active": true, "kinetic_energy": "O 42%, Ge 33%"}, {"frequency_cm-1": 291, "symmetry": "Au (∥ b)", "relative_intensity": 0, "raman_active": false, "kinetic_energy": "Mg 46%, O 26%, Mn 15%"}, {"frequency_cm-1": 292, "symmetry": "Bu (⊥ b)", "relative_intensity": 0, "raman_active": false, "kinetic_energy": "O 48%, Mg 29%, Mn 16%"}, {"frequency_cm-1": 295, "symmetry": "Bg", "relative_intensity": null, "raman_active": true, "kinetic_energy": "O 58%, Mg 31%"}, {"frequency_cm-1": 314, "symmetry": "Au (∥ b)", "relative_intensity": 0, "raman_active": false, "kinetic_energy": "O 73%, Ge 16%"}, {"frequency_cm-1": 318, "symmetry": "Ag", "relative_intensity": null, "raman_active": true, "kinetic_energy": "O 97%"}, {"frequency_cm-1": 325, "symmetry": "Bu (⊥ b)", "relative_intensity": 45, "raman_active": false, "kinetic_energy": "O 78%"}, {"frequency_cm-1": 355, "symmetry": "Bu (⊥ b)", "relative_intensity": 5, "raman_active": false, "kinetic_energy": "O 53%, Mg 18%, Ge 17%"}, {"frequency_cm-1": 358, "symmetry": "Au (∥ b)", "relative_intensity": 83, "raman_active": false, "kinetic_energy": "O 82%"}, {"frequency_cm-1": 359, "symmetry": "Bg", "relative_intensity": null, "raman_active": true, "kinetic_energy": "O 61%, Mg 18%"}, {"frequency_cm-1": 374, "symmetry": "Ag", "relative_intensity": null, "raman_active": true, "kinetic_energy": "O 82%"}, {"frequency_cm-1": 381, "symmetry": "Bu (⊥ b)", "relative_intensity": 36, "raman_active": false, "kinetic_energy": "O 82%"}, {"frequency_cm-1": 390, "symmetry": "Bg", "relative_intensity": null, "raman_active": true, "kinetic_energy": "O 92%"}, {"frequency_cm-1": 397, "symmetry": "Ag", "relative_intensity": null, "raman_active": true, "kinetic_energy": "O 90%"}, {"frequency_cm-1": 402, "symmetry": "Au (∥ b)", "relative_intensity": 3, "raman_active": false, "kinetic_energy": "O 71%, Ge 26%"}, {"frequency_cm-1": 439, "symmetry": "Bg", "relative_intensity": null, "raman_active": true, "kinetic_energy": "O 62%, Ge 25%"}, {"frequency_cm-1": 446, "symmetry": "Ag", "relative_intensity": null, "raman_active": true, "kinetic_energy": "O 89%"}, {"frequency_cm-1": 450, "symmetry": "Au (∥ b)", "relative_intensity": 5, "raman_active": false, "kinetic_energy": "O 98%"}, {"frequency_cm-1": 466, "symmetry": "Bu (⊥ b)", "relative_intensity": 33, "raman_active": false, "kinetic_energy": "O 46%, Mg 46%"}, {"frequency_cm-1": 470, "symmetry": "Bg", "relative_intensity": null, "raman_active": true, "kinetic_energy": "O 54%, Mg 44%"}, {"frequency_cm-1": 530, "symmetry": "Bu (⊥ b)", "relative_intensity": 40, "raman_active": false, "kinetic_energy": "O 80%, Ge 19%", "motion": "stretches Ge–O"}, {"frequency_cm-1": 556, "symmetry": "Ag", "relative_intensity": null, "raman_active": true, "kinetic_energy": "O 83%"}, {"frequency_cm-1": 573, "symmetry": "Bg", "relative_intensity": null, "raman_active": true, "kinetic_energy": "O 79%, Ge 19%", "motion": "stretches Ge–O"}, {"frequency_cm-1": 582, "symmetry": "Au (∥ b)", "relative_intensity": 10, "raman_active": false, "kinetic_energy": "O 86%", "motion": "stretches Ge–O"}, {"frequency_cm-1": 675, "symmetry": "Ag", "relative_intensity": null, "raman_active": true, "kinetic_energy": "O 92%", "motion": "stretches Ge–O"}, {"frequency_cm-1": 676, "symmetry": "Bu (⊥ b)", "relative_intensity": 56, "raman_active": false, "kinetic_energy": "O 92%", "motion": "stretches Ge–O"}, {"frequency_cm-1": 701, "symmetry": "Bg", "relative_intensity": null, "raman_active": true, "kinetic_energy": "O 86%", "motion": "stretches Ge–O"}, {"frequency_cm-1": 711, "symmetry": "Au (∥ b)", "relative_intensity": 35, "raman_active": false, "kinetic_energy": "O 89%", "motion": "stretches Ge–O"}, {"frequency_cm-1": 739, "symmetry": "Bu (⊥ b)", "relative_intensity": 100, "raman_active": false, "kinetic_energy": "O 84%, Ge 16%", "motion": "stretches Ge–O"}, {"frequency_cm-1": 764, "symmetry": "Bg", "relative_intensity": null, "raman_active": true, "kinetic_energy": "O 92%", "motion": "stretches Ge–O"}, {"frequency_cm-1": 775, "symmetry": "Au (∥ b)", "relative_intensity": 2, "raman_active": false, "kinetic_energy": "O 97%", "motion": "stretches Ge–O"}, {"frequency_cm-1": 785, "symmetry": "Ag", "relative_intensity": null, "raman_active": true, "kinetic_energy": "O 81%, Ge 19%", "motion": "stretches Ge–O"}, {"frequency_cm-1": 828, "symmetry": "Bg", "relative_intensity": null, "raman_active": true, "kinetic_energy": "O 88%", "motion": "stretches Ge–O"}, {"frequency_cm-1": 840, "symmetry": "Ag", "relative_intensity": null, "raman_active": true, "kinetic_energy": "O 91%", "motion": "stretches Ge–O"}, {"frequency_cm-1": 841, "symmetry": "Bu (⊥ b)", "relative_intensity": 24, "raman_active": false, "kinetic_energy": "O 87%", "motion": "stretches Ge–O"}, {"frequency_cm-1": 845, "symmetry": "Au (∥ b)", "relative_intensity": 34, "raman_active": false, "kinetic_energy": "O 84%, Ge 16%", "motion": "stretches Ge–O"}]}, "ground_state": {"method": "r²SCAN+U", "program": "dft", "energy_above_hull_meV_per_atom": 16, "magnetic_order": "antiferromagnetic"}, "notes_on_the_results": {"notes": ["The second strongest line, at 358 cm⁻¹, is 83% as strong as the strongest, so a small error could make them change places.", "The Born charges, as means over directions and each element's atoms, are 2.25 for Mg, 2.47 for Mn, 3.26 for Ge and −1.87 for O. A line's dipole needn't follow from the mean Born charges, since their principal values run from −2.76 to −1.25 for O.", "The remaining notes are on the crystal's structure and ground state.", "The crystal lies 16 meV per atom above another structure of this formula, one built by analogy with a form of CaMgGe₂O₆, in space group C2/c too but with its atoms arranged differently."]}, "run_times": {"this_property": ["r²SCAN+U finite-difference Γ-point phonons with their ground state (20 atoms, 75 k-points, spin-polarised): 8.5 min on 16 vCPUs (AMD EPYC).", "r²SCAN+U single point with Berry-phase polarisation, 31 runs (20 atoms, 150 k-points, spin-polarised): 21 to 64 s each on 16 vCPUs, summing to 19 min.", "HSE06 single point (20 atoms, 24 k-points, spin-polarised): 52 s on 16 vCPUs (Intel Xeon).", "HSE06 DFPT permittivity and Born charges with their ground state (20 atoms, 24 k-points, spin-polarised): 16 min on 32 vCPUs (AMD EPYC).", "Together these used 16 vCPU-hours."]}}